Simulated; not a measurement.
{"formula": "Y4GeAsTe2", "space_group": "P2/m", "property": "relaxed structure and formation energy", "method": {"name": "r²SCAN+rVV10", "program": "dft", "known_error": "On compounds with a large volume per atom in our tests, it missed measured formation enthalpies by 0.06 eV per atom and volumes by 1.7% on average. Its competing phases and elements may have used one too. Put on one zero, their energies agreed within 0.13 meV per atom in nine of ten, but about one magnetic run in fifty ended in another state."}, "notes": ["A learned potential took the relaxation's first steps, and DFT finished it. No distortion of lower symmetry was looked for, except any that an order of spins or orbitals brings, so the crystal may be unstable against one.", "The values with spin–orbit coupling rest on a further run, with no atom moved. All the others leave it out.", "The hull is built from a list of measured and predicted phases of these elements, in the same method. Most of those were relaxed by a learned potential and then loosely by DFT, which in a few left the potential's cell as it was.", "In our tests the cohesive energies of 22 transition metals missed by 0.4 eV per atom on average, and a compound carries its elements' errors in proportion.", "The states at the Fermi level are averaged over about 0.1 eV.", "A label such as Y1 counts that element's sites, in the structure's order.", "Our list of phases has no other structure of this formula, so none was compared."], "structure": {"cell": {"a": 7.291, "b": 4.211, "c": 7.44, "beta": 108.99}, "sites": [["Y", "2m", 0.2573, 0, 0.7806], ["Y", "2n", 0.2369, 0.5, 0.2197], ["Ge", "1a", 0, 0, 0], ["As", "1e", 0.5, 0.5, 0], ["Te", "1f", 0, 0.5, 0.5], ["Te", "1g", 0.5, 0, 0.5]], "relaxed_in": "r²SCAN+rVV10", "before_relaxation": {"source": "a calculated one from the Alexandria database", "space_group": "P2/m", "cell": {"a": 7.333, "b": 4.234, "c": 7.481, "beta": 109.02}, "sites": [["Y", "2m", 0.2574, 0, 0.7806], ["Y", "2n", 0.2373, 0.5, 0.2201], ["Ge", "1a", 0, 0, 0], ["As", "1e", 0.5, 0.5, 0], ["Te", "1f", 0, 0.5, 0.5], ["Te", "1g", 0.5, 0, 0.5]]}}, "values": {"formation_energy_eV_per_atom": -1.622, "energy_above_hull_meV_per_atom": 0, "cohesive_energy_eV_per_atom": 5.31, "band_gap_eV": 0.0, "states_at_fermi_level_per_eV_per_atom": 0.26, "unenhanced_sommerfeld_coefficient_mJ_per_K2_per_mol_of_atoms": 0.61, "density_g_per_cm3": 5.83, "volume_Å3_per_atom": 27.0, "magnetic_order": "none", "formation_energy_with_spin_orbit_eV_per_atom": -1.618, "band_gap_with_spin_orbit_eV": 0.0, "states_at_fermi_level_with_spin_orbit_per_eV_per_atom": 0.26, "dimensions_of_bonding": 3, "is_polar": false, "nearest_neighbours_Å": {"Y–Ge": 2.86, "Y–As": 2.89, "Y–Te": 3.11}, "neighbours": {"Y1": "1 Ge at 2.86 Å, 2 As at 2.89 Å and 3 Te (2 at 3.12 and 1 at 3.15 Å)", "Y2": "2 Ge at 2.87 Å, 1 As at 2.90 Å and 3 Te (1 at 3.11 and 2 at 3.14 Å)", "Ge": "6 Y (2 at 2.86 and 4 at 2.87 Å) [octahedron, angles 86 to 94°]", "As": "6 Y (4 at 2.89 and 2 at 2.90 Å)", "Te1": "6 Y (2 at 3.11 and 4 at 3.12 Å)", "Te2": "6 Y (4 at 3.14 and 2 at 3.15 Å)"}, "shortest_distances_of_other_pairs_Å": {"Y–Y": 3.91}, "lowest_mixture_of_other_formulas": [{"formula": "Y6GeAs2Te3", "space_group": "C2/m", "share_of_atoms": 0.5, "formation_energy_eV_per_atom": -1.676, "structure_is_from": "Alexandria"}, {"formula": "Y6Ge2AsTe3", "space_group": "C2/m", "share_of_atoms": 0.5, "formation_energy_eV_per_atom": -1.564, "structure_is_from": "Alexandria"}], "energy_above_that_mixture_meV_per_atom": -2}, "notes_on_the_results": {"notes": ["Through its 2 As and 3 Te, Y1 shares edges with 8 Y, and corners with 9 Y (Y–As/Te–Y 84 to 180°). Through its 1 As and 3 Te, Y2 shares edges with 5 Y, and corners with 10 Y (Y–As/Te–Y 84 to 180°). That count leaves out Ge.", "The formation energy is relative to hcp Y (ferromagnetic in r²SCAN+rVV10, unlike the real metal; the moments lower that metal by about 40 meV per Y atom), diamond Ge, grey As and trigonal Te.", "The relaxed crystal is itself among the listed phases, one from Alexandria.", "No lower state came from starting with parallel spins."]}, "run_times": {"relaxation_and_ground_state": ["The learned potential PET-MAD, first guess at the structure, which DFT may not use (8 atoms): 19 s on 4 vCPUs (AMD EPYC).", "r²SCAN+rVV10 single point, 2 runs (8 atoms): 8 s (144 k-points, light settings) and 13 s (48 k-points, spin-polarised) on 4 vCPUs (AMD EPYC).", "r²SCAN+rVV10 single point, 3 runs (8 atoms): from 7 s (144 k-points, spin-polarised, light settings) to 12 s (384 k-points) on 16 vCPUs (AMD EPYC), summing to 28 s.", "r²SCAN+rVV10 relaxation, 2 runs (8 atoms): 13 s (168 k-points, 5 steps) and 19 s (384 k-points, 4 steps) on 16 vCPUs (AMD EPYC).", "r²SCAN+rVV10 single point with band energies (8 atoms, 224 k-points, bands at 299 k-points): 13 s on 16 vCPUs (AMD EPYC).", "r²SCAN+rVV10 single point with density of states (8 atoms, 96 k-points, 768-point k-mesh for the density of states): 10 s on 16 vCPUs (AMD EPYC).", "r²SCAN+rVV10+SOC single point with density of states (8 atoms, 96 k-points, 768-point k-mesh for the density of states): 35 s on 16 vCPUs (AMD EPYC).", "Together these used 34 vCPU-minutes."]}}